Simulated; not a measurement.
{"material": "amorphous Be₀.₇Ta₀.₃O₁.₄₅ on 4H-SiC", "family": "amorphous insulators on GaN and silicon carbide", "design": {"channel": "4H-SiC", "host": "Be", "guest": "Ta", "share": 0.3, "nitrogen": 0}, "what": "one cell of amorphous Be₀.₇Ta₀.₃O₁.₄₅", "formula": "Be37Ta16O77", "method": "Quenched from the melt with the learned potential PET-MAD, which also gave the vibrations, and relaxed with its cell in r²SCAN (our DFT code). The gap with vibrations is from one snapshot, so its difference from the gap at rest is noisy. A gap is at Γ. It passes over one filled level for every 20 anions, and up to as many empty ones that are spread over fewer than ten atoms. The optical permittivity is from r²SCAN in VASP.", "check_against_measurements": {"summary": "Barriers for holes were compared with 18 photoemission values from three groups, mostly of simple oxides on GaN. A change of insulator within one group's values was 0.63 eV off, against 1.03 eV for predicting no change, but among the metal oxides alone it was hardly better than predicting no change. Barriers for electrons failed the same check (1.6 eV off, no better than no change), and oxynitrides, the interface's own dipole and the other properties are unchecked.", "properties": {"barrier for holes": {"bar": "missed, with an error in a change of 0.63 eV, where 0.5 was allowed and predicting no change gives 1.03", "least_change_taken_as_resolved": "0.65 eV"}}, "failed": {"barrier for electrons": "an error in a change of 1.63 eV, against a bar of 0.50 and 1.60 for predicting no change"}}, "known_limit": "Against 12 measured cases on GaN and SiC, ten of this method's conduction edges were within about 0.8 eV, as often high as low. MgO's was about 3 eV too low, and that of an oxide of Al and Ti 1.5 eV too high. So a change in the barrier for electrons between insulators was no better than predicting none.", "caveats": ["By our own rule, a cell is partly crystallised if its cations' strongest Bragg peak is over half a perfect crystal's. Glassy ones have 0.15 to 0.4 of it, and some lie between.", "The hybrid's gaps of these glasses can miss those of real films by about 2 eV either way. Silica's is 9.9 eV against a measured 8.9 (Afanas'ev and Stesmans, 2000), and MgO's barriers on GaN are 2.3 eV for holes and 0.1 for electrons, against a measured 1.2 and 2.8 (Supardan and colleagues, 2019)."], "quench_ps": 14.4, "partly_crystallised": false, "density_g_cm3": 4.916, "optical_permittivity_zz": 3.182, "gap_ev": {"r2scan": 4.272, "hse06": 5.415, "dielectric_dependent_pbe0": 6.816, "dielectric_dependent_pbe0_with_vibrations": 6.729}, "cations": {"Be": {"anions_around": 3.432, "median_bond_angstrom": 1.582}, "Ta": {"anions_around": 5.375, "median_bond_angstrom": 1.96}}, "largest_force_left_ev_angstrom": 0.035, "structure_from_learned_potential": {"lattice_angstrom": [[11.473, 0.0, 0.0], [0.0, 11.473, 0.0], [0.0, 0.0, 11.473]], "sites_fractional": [["Be", 0.7217, 0.2068, 0.3234], ["Ta", 0.2834, 0.5617, 0.9028], ["Be", 0.2983, 0.2586, 0.6249], ["O", 0.5565, 0.1652, 0.635], ["O", 0.4456, 0.633, 0.4944], ["Ta", 0.7253, 0.5061, 0.0034], ["Be", 0.5146, 0.6126, 0.9766], ["O", 0.1624, 0.4647, 0.8905], ["Be", 0.6152, 0.2918, 0.1099], ["O", 0.081, 0.7609, 0.7182], ["O", 0.7672, 0.5243, 0.4799], ["Be", 0.3289, 0.7808, 0.0105], ["O", 0.3388, 0.921, 0.7754], ["O", 0.7098, 0.7984, 0.6343], ["Be", 0.6306, 0.5312, 0.7568], ["O", 0.4888, 0.0648, 0.1979], ["Be", 0.075, 0.7943, 0.847], ["O", 0.5909, 0.5844, 0.0918], ["O", 0.6571, 0.1815, 0.4349], ["O", 0.5339, 0.5231, 0.6661], ["O", 0.856, 0.8096, 0.2319], ["O", 0.6764, 0.1966, 0.1967], ["Ta", 0.073, 0.5292, 0.2947], ["Be", 0.0252, 0.5155, 0.5958], ["Ta", 0.0202, 0.8859, 0.2774], ["O", 0.0396, 0.3697, 0.2819], ["O", 0.1032, 0.9194, 0.8884], ["Be", 0.1973, 0.4295, 0.7404], ["O", 0.2053, 0.097, 0.8732], ["Ta", 0.4373, 0.0779, 0.7171], ["O", 0.3258, 0.1262, 0.6143], ["O", 0.153, 0.988, 0.2972], ["Be", 0.1034, 0.6954, 0.0603], ["O", 0.9256, 0.8773, 0.6081], ["O", 0.134, 0.531, 0.6667], ["O", 0.8884, 0.1795, 0.5341], ["Be", 0.6304, 0.9027, 0.5863], ["O", 0.356, 0.2125, 0.0312], ["O", 0.6618, 0.8157, 0.8536], ["O", 0.4639, 0.7409, 0.7096], ["O", 0.9511, 0.5904, 0.3697], ["O", 0.7723, 0.1712, 0.7687], ["Be", 0.2947, 0.179, 0.9139], ["Be", 0.8012, 0.2801, 0.164], ["O", 0.9425, 0.9849, 0.3942], ["O", 0.1411, 0.9754, 0.5286], ["Ta", 0.5375, 0.3039, 0.4817], ["Be", 0.4261, 0.4444, 0.6753], ["Be", 0.9611, 0.7532, 0.6694], ["Ta", 0.3583, 0.6152, 0.3633], ["Be", 0.6755, 0.5332, 0.3864], ["Be", 0.7348, 0.4589, 0.5888], ["Ta", 0.2414, 0.8764, 0.4348], ["O", 0.6105, 0.5574, 0.8858], ["O", 0.84, 0.6101, 0.0085], ["Ta", 0.7287, 0.1619, 0.6044], ["O", 0.2431, 0.6783, 0.025], ["O", 0.28, 0.9037, 0.0033], ["O", 0.2479, 0.1913, 0.2437], ["O", 0.971, 0.1088, 0.923], ["Be", 0.1575, 0.6544, 0.7103], ["O", 0.8436, 0.8348, 0.9904], ["O", 0.8215, 0.7505, 0.4439], ["Be", 0.491, 0.6431, 0.6206], ["Be", 0.5751, 0.6495, 0.2162], ["O", 0.6839, 0.6339, 0.2967], ["O", 0.4041, 0.3443, 0.5836], ["O", 0.5787, 0.4338, 0.4015], ["Be", 0.0744, 0.0537, 0.8444], ["Be", 0.7485, 0.7854, 0.7588], ["O", 0.5875, 0.2203, 0.9867], ["Be", 0.9411, 0.118, 0.0525], ["Be", 0.3271, 0.7903, 0.7011], ["O", 0.9283, 0.0176, 0.1433], ["O", 0.0353, 0.7099, 0.9418], ["O", 0.9971, 0.4051, 0.5206], ["O", 0.6856, 0.0236, 0.0425], ["O", 0.6771, 0.9647, 0.2458], ["Ta", 0.5105, 0.8497, 0.8312], ["O", 0.0783, 0.5975, 0.1542], ["Ta", 0.9896, 0.0197, 0.5535], ["O", 0.4464, 0.5602, 0.2402], ["Be", 0.0805, 0.2311, 0.7176], ["Be", 0.4714, 0.4832, 0.1258], ["O", 0.3356, 0.4654, 0.766], ["Ta", 0.8005, 0.9188, 0.1139], ["Ta", 0.3999, 0.2064, 0.2011], ["O", 0.7207, 0.389, 0.1234], ["O", 0.4905, 0.3463, 0.154], ["Be", 0.8639, 0.6228, 0.4767], ["O", 0.7533, 0.5189, 0.7081], ["O", 0.5175, 0.0154, 0.8837], ["Be", 0.8058, 0.8314, 0.5454], ["Be", 0.6309, 0.0705, 0.1672], ["O", 0.5359, 0.9463, 0.6768], ["Be", 0.7812, 0.7279, 0.3214], ["O", 0.0401, 0.0981, 0.7012], ["Be", 0.8475, 0.6069, 0.7084], ["O", 0.7369, 0.0049, 0.5749], ["O", 0.6858, 0.3335, 0.5866], ["O", 0.2982, 0.7554, 0.3207], ["O", 0.4126, 0.5125, 0.0], ["Be", 0.6045, 0.0874, 0.9575], ["O", 0.3754, 0.9598, 0.3847], ["O", 0.7878, 0.3877, 0.9033], ["Be", 0.1464, 0.8934, 0.021], ["O", 0.0915, 0.7883, 0.3814], ["O", 0.9866, 0.3045, 0.7859], ["O", 0.84, 0.2686, 0.3066], ["O", 0.088, 0.1773, 0.4176], ["O", 0.8627, 0.7172, 0.7857], ["Ta", 0.9707, 0.2883, 0.4146], ["O", 0.4046, 0.2066, 0.8279], ["O", 0.4443, 0.2406, 0.3621], ["O", 0.0861, 0.835, 0.1268], ["Be", 0.8993, 0.7151, 0.9356], ["O", 0.1893, 0.3011, 0.6871], ["O", 0.9345, 0.622, 0.6037], ["Be", 0.2473, 0.9611, 0.878], ["O", 0.5863, 0.8792, 0.4561], ["Ta", 0.5265, 0.9158, 0.3162], ["O", 0.2667, 0.6858, 0.7853], ["O", 0.8771, 0.2348, 0.0591], ["Be", 0.1662, 0.1202, 0.3211], ["O", 0.286, 0.8006, 0.5677], ["O", 0.5203, 0.7795, 0.2347], ["Ta", 0.8721, 0.2477, 0.877], ["Be", 0.4623, 0.235, 0.9479], ["O", 0.2196, 0.5283, 0.3803], ["O", 0.4523, 0.7438, 0.9554]]}, "structure_after_r2scan": {"lattice_angstrom": [[11.88, -0.018, 0.056], [-0.018, 11.276, -0.022], [0.056, -0.022, 11.248]], "sites_fractional": [["Be", 0.7212, 0.2043, 0.3242], ["Ta", 0.2844, 0.5644, 0.9018], ["Be", 0.3025, 0.2575, 0.6216], ["O", 0.562, 0.1655, 0.6408], ["O", 0.4227, 0.6179, 0.5039], ["Ta", 0.7216, 0.5061, 0.0004], ["Be", 0.5112, 0.6081, 0.9763], ["O", 0.1701, 0.4632, 0.8911], ["Be", 0.6147, 0.291, 0.112], ["O", 0.0755, 0.7647, 0.715], ["O", 0.7739, 0.5242, 0.4731], ["Be", 0.3268, 0.7831, 0.0154], ["O", 0.3438, 0.9254, 0.7789], ["O", 0.7084, 0.7964, 0.6382], ["Be", 0.6305, 0.5285, 0.7528], ["O", 0.4937, 0.0619, 0.1962], ["Be", 0.0758, 0.7956, 0.8471], ["O", 0.5849, 0.5805, 0.0932], ["O", 0.6567, 0.1765, 0.436], ["O", 0.5363, 0.5182, 0.663], ["O", 0.8585, 0.8113, 0.2313], ["O", 0.6764, 0.1951, 0.197], ["Ta", 0.0696, 0.524, 0.2913], ["Be", 0.0236, 0.517, 0.5958], ["Ta", 0.0206, 0.8837, 0.2784], ["O", 0.0303, 0.3634, 0.2761], ["O", 0.1117, 0.9207, 0.8903], ["Be", 0.2021, 0.4359, 0.7297], ["O", 0.2094, 0.1027, 0.8755], ["Ta", 0.4393, 0.0766, 0.7177], ["O", 0.3344, 0.1239, 0.6112], ["O", 0.1508, 0.9894, 0.2942], ["Be", 0.0998, 0.6946, 0.0568], ["O", 0.9216, 0.8838, 0.6141], ["O", 0.1331, 0.5356, 0.6604], ["O", 0.8851, 0.1733, 0.5354], ["Be", 0.6261, 0.8941, 0.5855], ["O", 0.3592, 0.2117, 0.0357], ["O", 0.655, 0.8043, 0.8602], ["O", 0.4585, 0.7378, 0.7115], ["O", 0.9561, 0.5933, 0.3702], ["O", 0.7817, 0.1656, 0.768], ["Be", 0.2987, 0.1827, 0.9167], ["Be", 0.7979, 0.2814, 0.1637], ["O", 0.9472, 0.985, 0.3954], ["O", 0.1407, 0.9733, 0.529], ["Ta", 0.5452, 0.3058, 0.4874], ["Be", 0.427, 0.445, 0.6715], ["Be", 0.9572, 0.7559, 0.6724], ["Ta", 0.3477, 0.6035, 0.3647], ["Be", 0.6803, 0.536, 0.3843], ["Be", 0.742, 0.4578, 0.5842], ["Ta", 0.242, 0.8766, 0.431], ["O", 0.6066, 0.5526, 0.8842], ["O", 0.8312, 0.6136, 0.0078], ["Ta", 0.7282, 0.1546, 0.6038], ["O", 0.2385, 0.6816, 0.0245], ["O", 0.2813, 0.9091, 0.0098], ["O", 0.2579, 0.1935, 0.2585], ["O", 0.9809, 0.1161, 0.9241], ["Be", 0.1556, 0.6617, 0.7056], ["O", 0.8461, 0.8409, 0.9867], ["O", 0.8226, 0.7565, 0.4468], ["Be", 0.4823, 0.6371, 0.6225], ["Be", 0.574, 0.6508, 0.2177], ["O", 0.6819, 0.6424, 0.2968], ["O", 0.4081, 0.341, 0.5832], ["O", 0.5859, 0.4368, 0.4039], ["Be", 0.0834, 0.0588, 0.8478], ["Be", 0.745, 0.7829, 0.7645], ["O", 0.5857, 0.222, 0.986], ["Be", 0.9434, 0.1242, 0.0539], ["Be", 0.3277, 0.7928, 0.703], ["O", 0.927, 0.0229, 0.1447], ["O", 0.0301, 0.7084, 0.9395], ["O", 0.9936, 0.403, 0.5217], ["O", 0.6896, 0.0256, 0.0401], ["O", 0.6743, 0.9574, 0.245], ["Ta", 0.5116, 0.847, 0.8346], ["O", 0.0757, 0.5912, 0.1476], ["Ta", 0.9957, 0.0211, 0.5563], ["O", 0.4414, 0.5538, 0.244], ["Be", 0.0848, 0.2396, 0.7153], ["Be", 0.4717, 0.4814, 0.1265], ["O", 0.3336, 0.4776, 0.7538], ["Ta", 0.8028, 0.9233, 0.1144], ["Ta", 0.4041, 0.2037, 0.2074], ["O", 0.7173, 0.39, 0.1244], ["O", 0.4933, 0.3442, 0.1568], ["Be", 0.8673, 0.6263, 0.4749], ["O", 0.7507, 0.5218, 0.7054], ["O", 0.5209, 0.0148, 0.8868], ["Be", 0.802, 0.8433, 0.5497], ["Be", 0.6316, 0.0671, 0.1669], ["O", 0.5362, 0.9424, 0.6781], ["Be", 0.7791, 0.7363, 0.3229], ["O", 0.0484, 0.1041, 0.7019], ["Be", 0.8451, 0.6078, 0.7084], ["O", 0.7323, 0.9955, 0.5667], ["O", 0.6937, 0.331, 0.5853], ["O", 0.2953, 0.7483, 0.3212], ["O", 0.4095, 0.511, 0.9991], ["Be", 0.6082, 0.0887, 0.9569], ["O", 0.3731, 0.9588, 0.3771], ["O", 0.7891, 0.3877, 0.8998], ["Be", 0.1521, 0.8967, 0.0253], ["O", 0.0944, 0.7863, 0.381], ["O", 0.9891, 0.3133, 0.7801], ["O", 0.8354, 0.267, 0.3075], ["O", 0.0829, 0.1768, 0.4191], ["O", 0.8599, 0.7203, 0.7869], ["Ta", 0.9648, 0.2846, 0.414], ["O", 0.4064, 0.2081, 0.8292], ["O", 0.4564, 0.2382, 0.3667], ["O", 0.0856, 0.834, 0.1249], ["Be", 0.8986, 0.717, 0.9347], ["O", 0.1946, 0.3035, 0.6812], ["O", 0.9329, 0.6216, 0.6052], ["Be", 0.251, 0.9652, 0.8811], ["O", 0.5771, 0.8696, 0.4566], ["Ta", 0.5233, 0.9127, 0.3142], ["O", 0.259, 0.6944, 0.7847], ["O", 0.8746, 0.2385, 0.0577], ["Be", 0.1661, 0.1226, 0.3235], ["O", 0.287, 0.8066, 0.5683], ["O", 0.512, 0.7764, 0.229], ["Ta", 0.8788, 0.25, 0.873], ["Be", 0.4634, 0.234, 0.9512], ["O", 0.2129, 0.5152, 0.3721], ["O", 0.4459, 0.7416, 0.9584]]}, "run_times": ["r²SCAN and HSE06 on the channel's crystal in our DFT code (8 atoms): 8 s on 16 vCPUs (Intel Xeon).", "melt, quench and vibrations of the glass with PET-MAD, 6 runs (130 atoms): 1,464 to 1,588 s each on 4 vCPUs (Intel Xeon).", "r²SCAN relaxation of the glass in our DFT code, 6 runs (130 atoms): 190 to 604 s each on 16 vCPUs (AMD EPYC, Intel Xeon).", "levels of the glass in our DFT code, once with HSE06 and twice with dielectric-dependent PBE0, 6 runs (130 atoms): 199 to 455 s each on 16 vCPUs (AMD EPYC, Intel Xeon).", "melt and quench of the insulator on the channel with PET-MAD, 10 runs (295 atoms): 1,295 to 3,525 s each on 16 vCPUs (AMD EPYC, Intel Xeon).", "r²SCAN relaxation of the stack in our DFT code, 10 runs (391 atoms): 182 to 538 s each on 16 vCPUs (AMD EPYC, Intel Xeon)."]}